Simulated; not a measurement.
{"formula": "Mn5Rh3", "space_group": "Cmmm", "property": "Bader charges", "method": {"name": "r²SCAN, with Bader's analysis of the density", "program": "our DFT code", "known_error": "In our tests on over 100 crystals, our DFT code's and VASP's mean charges of an element differed by 0.01 e in the median, and by about 0.3 e at most, in perchlorates, where our DFT code's match a calculation with all the electrons."}, "notes": ["Sites are numbered by element in the order of the structure's list, and are given only where an element's atoms differ by 0.05 e or more.", "A Bader charge is not an oxidation state: in a salt it's usually smaller, and in an alloy it also counts how the atoms share the space.", "Our own script averages the atoms' charges, and gives any maximum of the density on a bond between two like atoms of a non-metal or metalloid to those atoms.", "Electrons between the atoms, as in an electride, count as an atom's unless the density has a maximum there.", "The remaining notes are on the crystal's structure and ground state.", "r²SCAN can give a metal moments that are too large, or that the real one lacks, and can choose the wrong order.", "r²SCAN's large moments on Mn made several metals' volumes over 5% too large in our tests."], "caution": "The crystal's structure or ground state is in some doubt; see the notes after the results.", "structure": {"cell": {"a": 7.439, "b": 7.572, "c": 3.98}, "sites": [["Mn", "2a", 0, 0, 0], ["Mn", "4e", 0.25, 0.25, 0], ["Mn", "4h", 0.2737, 0, 0.5], ["Rh", "2b", 0.5, 0, 0], ["Rh", "4j", 0, 0.2268, 0.5]], "relaxed_in": "r²SCAN", "starting_structure": "a calculated one from the Alexandria database"}, "values": {"mean_charges_e": {"Mn": 0.58, "Rh": -0.96}, "charges_of_unlike_sites_e": {"Mn1": 0.51, "Mn2": 0.55, "Mn3": 0.64, "Rh1": -0.86, "Rh2": -1.01}, "mean_basin_volumes_Å3": {"Mn": 11.6, "Rh": 18.0}}, "ground_state": {"method": "r²SCAN", "program": "our DFT code", "energy_above_hull_meV_per_atom": 0, "magnetic_order": "ferrimagnetic"}, "notes_on_the_results": {"notes": ["The remaining notes are on the crystal's structure and ground state.", "The crystal's relaxation moved far from the starting structure."]}, "run_times": {"this_property": ["Our DFT code, r²SCAN single point with Bader charges (8 atoms, 800 k-points, spin-polarised): 41 s on 16 vCPUs (Intel Xeon)."]}}